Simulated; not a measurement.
{"formula": "YFe2B2C", "space_group": "I4/mmm", "property": "magnetocrystalline anisotropy and orbital moments", "method": {"name": "r²SCAN with spin–orbit coupling, in the projected form, by second variation, summed by tetrahedra", "program": "dft", "known_error": "On 20 ferromagnetic metals in our tests, given their measured structures and orders, it had the measured easy direction for 16 and the anisotropy constant within a factor of two for 10, but another order can reverse its sign. r²SCAN has no unique form for spins that can tilt. On 60 random magnets with small cells, in the DFT code but with smearing, older PAW data and coarser k-meshes, the spin–orbit part in its multicollinear form, which we trust less, differed from the projected form's by a median of 21%, and had the other sign for 6. In the projected form, second variation came within 10% of self-consistent runs for 56 of the 58 of those that had both."}, "notes": ["The anisotropy is for 0 K, and includes the dipolar energy. We haven't tested the orbital moments against measurements.", "The remaining notes are on the crystal's structure and ground state.", "r²SCAN puts the magnetic metals Cr, Fe and Co too low in energy beside many of their compounds, so one that has been made can seem unstable, most of all where that element is among its competing phases.", "r²SCAN can give a metal moments that are too large, or that the real one lacks, and can choose the wrong order."], "values": {"anisotropy_constant_MJ_per_m3": -1.31, "anisotropy_energy_meV_per_magnetic_atom": -0.28, "easy_plane_at_right_angles_to": "c", "direction_is_clear_of_the_k_point_error": true, "orbital_moments_μB": {"spins along c": {"Fe": 0.041}, "spins along a": {"Fe": 0.06}}}, "structure": {"cell": {"a": 3.489, "c": 11.201}, "sites": [["Y", "2a", 0, 0, 0], ["Fe", "4d", 0, 0.5, 0.25], ["B", "4e", 0, 0, 0.3688], ["C", "2b", 0, 0, 0.5]], "relaxed_in": "r²SCAN", "starting_structure": "a calculated one from the Alexandria database"}, "ground_state": {"method": "r²SCAN", "program": "dft", "energy_above_hull_meV_per_atom": 60, "magnetic_order": "antiferromagnetic"}, "notes_on_the_results": {"notes": ["In the calculated order, spins are parallel out to 5.52 Å, and opposed in all of the Fe–Fe pairs at 5.60 Å and in all at 6.12 Å. The real crystal's pattern can be another.", "Spin–orbit coupling is added to the collinear state by second variation. In r²SCAN the spin moments within atomic spheres are Fe ±2.37, B ±0.05 μB.", "The spins lie in the plane at right angles to c. Along c they cost 0.279 meV per magnetic atom more, so K = −1.31 MJ/m³, to within about 0.04 from the k-points and how they are summed.", "In meV per magnetic atom, the energy along a less that along c is made of −0.135 from spin–orbit coupling in second variation with smearing, −0.013 from removing the smearing and −0.131 from the dipolar fields between the atoms (without a sample's shape). Half the change in each element's spin–orbit energy is Y −0.017, Fe −0.114, B +0.000, C +0.001. That splits what two elements cause together equally between them, and would add up to the first part if second order were exact.", "Orbital moments are means over a site's atoms, projected on orthogonalised (Löwdin) atomic orbitals, in second variation, and positive where parallel to the atom's spin.", "The dipolar part is summed over the spin density of the run without spin–orbit coupling. It leaves out each atom's field on itself, taking an atom to be all the points that lie nearest to it. With touching spheres as the atoms, it would be −0.132 meV per magnetic atom, in place of −0.131.", "In its projected form, r²SCAN sees the spin density only along the direction that is being tested, so a tilt of the spins away from that direction has no exchange field.", "The finest k-mesh has 2,304 points. The directions' energies are summed on it by tetrahedra, which have no smearing but converge more slowly with the k-mesh. The density, the spin and orbital moments and the elements' shares have a Gaussian smearing of 0.1 eV. The PAW data and the cutoff, of 561 eV, are the defaults of the DFT code."]}, "run_times": {"this_property": ["r²SCAN single point (12 atoms, 288 k-points, spin-polarised): 45 s on 4 vCPUs (Intel Xeon).", "NumPy and SciPy, dipolar sum over the spin density: 11 s on 4 vCPUs (Intel Xeon).", "r²SCAN single point with force-theorem magnetic anisotropy, continued from the converged state (12 atoms, 288 k-points, 2,304-point k-mesh for the non-self-consistent bands, spin-polarised): 5.1 min on 4 vCPUs (Intel Xeon).", "Together these used 24 vCPU-minutes."]}}